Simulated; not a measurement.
{"property": "how strain changes a point defect's energies", "host": "zinc-blende CdTe", "formula": "CdTe", "defect": "Br on a site of Te paired with a vacancy of Cd", "symbol": "Br_Te–v_Cd", "method": "Plane-wave PAW DFT, in a supercell of 256 sites with one k-point away from Γ, Gaussian smearing of 0.01 eV and no symmetry, at 0 K and without vibrations, dispersion or spin–orbit coupling. Each charge starts from its own lowest site, structure and spin, which a search of many sites, rebonded shapes and random moves had found in r²SCAN and HSE06, without strain and with an older build. Other low shapes or spins were tried again here, and any that came lower was taken. HSE06 relaxed the atoms to 0.005 eV/Å without strain, and to 0.01 at each strain of the series. DD-r²SCAN and r²SCAN each moved the atoms again, without strain. Each method has its own lattice and elastic constants, and its cutoff's middle is 390 eV in HSE06, 450 eV in DD-r²SCAN and 450 eV in r²SCAN. DD-r²SCAN is a dielectric-dependent global hybrid on r²SCAN, whose 13.3% of exact exchange is the inverse of r²SCAN's optical permittivity. Each relaxed cell was searched for lower electronic states. A strained one starts from the unstrained structure and magnetic order, so another form may come lower under strain. Dipoles come from the stress less the perfect supercell's, averaged over the defect's own symmetry. Charged formation energies have Kumagai and Oba's correction, with r²SCAN's static permittivity and its slope in the strain. Their dipoles take the band edge's own slope, in place of the program's estimated offset.", "known_error": "Against measurements, and as a share of their mean size, HSE06 missed the volumes of 12 dopants in Si, Ge, GaAs and diamond by 20% on average, the pressure shifts of 16 levels in Si, Ge, GaAs and InP by 19%, and the traceless dipoles of 6 defects in Si and diamond by 26%, with every clear sign right. Most of those levels' shifts are largely the band's own. No other host was checked, and so no oxide or nitride.", "definitions": "Strain and stress are positive in tension. The conventional cell's a lies along x and its b in the plane of x and y, and tensors are listed as xx, yy, zz, yz, xz and xy. The elastic dipole is minus the formation energy's slope in the strain, with the atoms' chemical potentials fixed. The relaxation volume is that energy's slope in the pressure, where 1 Å³ is 6.24 meV/GPa. It's the crystal's change of volume at a fixed number of sites. An atom's listed neighbours are only its nearest, and may leave out bonds that are over about a tenth longer. So these volumes and the series leave out the new site that a vacancy's atom may take elsewhere, which its formation volume and enthalpy would include. A charged defect's values depend on where its electrons go, and have the Fermi level tied to the valence band's top unless they name the conduction band. Where a strain splits either edge, dipoles and slopes take its mean, while the series takes the highest valence state and the lowest conduction one. Under biaxial strain the crystal is a film on the named plane with a free face, and under uniaxial stress a bar along the named direction with free sides, both by linear elasticity. Slopes are for the printed orientation under each equivalent plane or direction. The series takes at each sign the one that lowers the energy most, as if the defect could turn. Each charge is oriented and turned by itself, so the difference of two charges' printed slopes needn't be a level's.", "notes": [], "host_crystal": {"space_group": "F-43m", "a_b_c_Å": {"HSE06": [6.564, 6.564, 6.564], "DD-r²SCAN": [6.542, 6.542, 6.542], "r²SCAN": [6.557, 6.557, 6.557]}, "volume_per_atom_Å3": {"HSE06": 35.35, "DD-r²SCAN": 34.99, "r²SCAN": 35.25}, "bulk_modulus_GPa": {"HSE06": 40, "DD-r²SCAN": 42, "r²SCAN": 40}, "elastic_constants_in_HSE06_GPa": {"C11": 52, "C12": 33, "C44": 20}, "band_gap_eV": {"HSE06": 1.5, "DD-r²SCAN": 1.83, "r²SCAN": 1.17}, "gap_under_pressure_meV_per_GPa": {"HSE06": 86.0, "DD-r²SCAN": 83.7, "r²SCAN": 79.7}, "dipole_to_add_per_unit_charge_for_the_conduction_band_in_HSE06_eV": [3.4, 3.4, 3.4, 0.0, 0.0, 0.0]}, "states": [{"charge": 1, "net_spin_μB": 0, "structure_in_HSE06": {"point_group_within_0.04_Å": "m", "in_words": "One Br has 3 Cd at 2.83 to 2.87 Å, and lies 0.31 Å from a site of Te, which in the perfect crystal has 4 neighbours at a mean 2.84 Å. A site of Cd, which in the perfect crystal has 4 neighbours at a mean 2.84 Å, is empty, with 2 Te at 2.20 Å, 1 Te at 2.58 Å and 1 Br at 3.15 Å from its middle. The host's other largest moves are Te by 0.93 Å, Te by 0.93 Å, Cd by 0.62 Å and Cd by 0.62 Å.", "nearest_atoms_Å": ["Br -0.92 -0.91 -0.91", "Te 2.63 -0.08 1.88", "Te 2.63 1.88 -0.08", "Te -0.59 2.39 2.39", "Cd -2.50 0.92 -2.39", "Cd -2.50 -2.39 0.92", "Cd 0.94 -2.45 -2.45", "Cd 0.51 4.54 -2.67", "Cd 0.51 -2.67 4.54"]}, "Bader_charges_and_volumes_in_HSE06": "Br -0.60 e and 42.5 Å³; the perfect host's Cd +0.63 e and 24.9 Å³; the perfect host's Te -0.63 e and 45.7 Å³", "elastic_dipole_eV": {"HSE06": [2.6, -0.7, -0.7, 2.0, 0.3, 0.3], "DD-r²SCAN": [1.6, -1.7, -1.7, 2.3, 0.1, 0.1], "r²SCAN": [1.3, -1.9, -1.9, 2.3, 0.1, 0.1]}, "relaxation_volume_Å3": {"HSE06": 1.7, "DD-r²SCAN": -2.1, "r²SCAN": -3.4}, "relaxation_volume_with_the_Fermi_level_at_the_conduction_band_Å3": {"HSE06": 15.5, "DD-r²SCAN": 11.3, "r²SCAN": 9.4}, "slopes_of_the_formation_energy": {"meV_per_%_of_biaxial_strain": {"(0 0 1), (0 1 0)": {"HSE06": -28, "DD-r²SCAN": -22, "r²SCAN": -19}, "(1 0 0)": {"HSE06": 46, "DD-r²SCAN": 55, "r²SCAN": 55}}, "meV_per_%_of_strain_under_uniaxial_stress": {"[1 1 0], [1 0 1]": {"HSE06": -16, "DD-r²SCAN": -12, "r²SCAN": -11}, "[1 -1 0], [1 0 -1]": {"HSE06": -11, "DD-r²SCAN": -10, "r²SCAN": -9}, "[0 1 1]": {"HSE06": 3, "DD-r²SCAN": 4, "r²SCAN": 5}, "[0 1 -1]": {"HSE06": 43, "DD-r²SCAN": 51, "r²SCAN": 51}}}}, {"charge": -1, "net_spin_μB": 0, "structure_in_HSE06": {"point_group_within_0.04_Å": "3m", "in_words": "One Br has 3 Cd at 2.84 to 2.85 Å, and lies 0.33 Å from a site of Te, which in the perfect crystal has 4 neighbours at a mean 2.84 Å. A site of Cd, which in the perfect crystal has 4 neighbours at a mean 2.84 Å, is empty, with 3 Te at 2.55 Å and 1 Br at 3.17 Å from its middle.", "nearest_atoms_Å": ["Br 0.92 -0.92 0.92", "Te -2.39 -0.55 -2.39", "Te 0.55 2.39 -2.39", "Te -2.39 2.39 0.56", "Cd -0.96 -2.43 2.43", "Cd 2.42 -2.42 -0.96", "Cd 2.43 0.96 2.43"]}, "Bader_charges_and_volumes_in_HSE06": "Br -0.60 e and 42.9 Å³", "elastic_dipole_eV": {"HSE06": [-5.9, -5.9, -5.9, -0.5, 0.5, -0.5], "DD-r²SCAN": [-6.8, -6.8, -6.8, -0.5, 0.5, -0.5], "r²SCAN": [-6.9, -6.9, -6.9, -0.5, 0.5, -0.5]}, "relaxation_volume_Å3": {"HSE06": -24.1, "DD-r²SCAN": -26.0, "r²SCAN": -27.4}, "relaxation_volume_with_the_Fermi_level_at_the_conduction_band_Å3": {"HSE06": -37.9, "DD-r²SCAN": -39.4, "r²SCAN": -40.1}, "slopes_of_the_formation_energy": {"meV_per_%_of_biaxial_strain": {"(0 0 1), (0 1 0), (1 0 0)": {"HSE06": 42, "DD-r²SCAN": 45, "r²SCAN": 45}}, "meV_per_%_of_strain_under_uniaxial_stress": {"[1 1 0], [1 0 -1], [0 1 1]": {"HSE06": 26, "DD-r²SCAN": 27, "r²SCAN": 27}, "[1 -1 0], [0 1 -1], [1 0 1]": {"HSE06": 15, "DD-r²SCAN": 18, "r²SCAN": 18}}}}], "levels": [{"transition": "(+1/-1)", "above_the_valence_band_eV": {"HSE06": 0.33, "DD-r²SCAN": 0.33, "r²SCAN": 0.01}, "growth_of_its_distance_from_the_valence_band_meV_per_GPa": {"HSE06": -81, "DD-r²SCAN": -75, "r²SCAN": -75}, "growth_of_its_distance_from_the_conduction_band_meV_per_GPa": {"HSE06": 167, "DD-r²SCAN": 158, "r²SCAN": 155}}], "agreement_of_the_methods": "Each of the defect's volumes and slopes has 3 methods. Of the 14 that aren't close to zero, they differ on the sign of 1 (the volume of the charge +1), and their range is a median 15% of the largest size. They agree on the order of the charges' volumes.", "series_in_HSE06": {"hydrostatic_pressure": {"volume_change_%": [-1.5, 0.0, 1.5], "pressure_GPa": [0.61, 0.0, -0.57], "band_gap_eV": [1.552, 1.501, 1.45], "charge_+1": {"change_in_formation_energy_meV": [-4, 0, -18], "the_same_at_the_conduction_band_meV": [48, 0, -69], "mean_distance_from_Br_to_its_3_nearest_Cd_Å": [2.827, 2.845, 2.863], "mean_distance_from_an_empty_site_of_Cd_to_its_neighbours_Å": [2.482, 2.534, 2.588]}, "charge_-1": {"change_in_formation_energy_meV": [-101, 0, 79], "mean_distance_from_Br_to_its_3_nearest_Cd_Å": [2.828, 2.845, 2.862], "mean_distance_from_an_empty_site_of_Cd_to_its_neighbours_Å": [2.649, 2.709, 2.773]}, "(+1/-1)_above_the_valence_band_eV": [0.277, 0.326, 0.375]}, "biaxial_strain_on_(0 0 1)_unless_another_is_named": {"strain_%": [-2.0, -1.0, 0.0, 1.0, 2.0], "stress_GPa": [-0.88, -0.43, 0.0, 0.41, 0.79], "volume_change_per_unit_strain": 0.7, "band_gap_eV": [1.487, 1.497, 1.501, 1.427, 1.356], "rise_of_the_valence_top_beyond_its_mean_slope_meV": [56, 27, 0, 48, 92], "what_spin–orbit_coupling_would_add_to_that_rise_meV": [2, 1, 0, -23, -43], "charge_+1": {"plane": ["(1 0 0)", "(1 0 0)", null, "(0 0 1)", "(0 0 1)"], "change_in_formation_energy_meV": [-70, -27, 0, 14, 11], "the_same_at_the_conduction_band_meV": [-83, -31, 0, -60, -133], "mean_distance_from_Br_to_its_3_nearest_Cd_Å": [2.831, 2.838, 2.845, 2.853, 2.863], "mean_distance_from_an_empty_site_of_Cd_to_its_neighbours_Å": [2.518, 2.526, 2.534, 2.571, 2.61]}, "charge_-1": {"change_in_formation_energy_meV": [-164, -74, 0, -12, -30], "mean_distance_from_Br_to_its_3_nearest_Cd_Å": [2.83, 2.839, 2.845, 2.853, 2.863], "mean_distance_from_an_empty_site_of_Cd_to_its_neighbours_Å": [2.657, 2.682, 2.709, 2.74, 2.773]}, "(+1/-1)_above_the_valence_band_eV": [0.279, 0.303, 0.326, 0.313, 0.306]}, "uniaxial_stress_along_[1 1 0]_unless_another_is_named": {"strain_%": [-1.0, 0.0, 1.0], "stress_GPa": [-0.42, 0.0, 0.41], "volume_change_per_unit_strain": 0.35, "band_gap_eV": [1.472, 1.501, 1.464], "rise_of_the_valence_top_beyond_its_mean_slope_meV": [40, 0, 24], "what_spin–orbit_coupling_would_add_to_that_rise_meV": [-18, 0, -5], "charge_+1": {"direction": ["[0 1 -1]", null, "[1 1 0]"], "change_in_formation_energy_meV": [-8, 0, 3], "the_same_at_the_conduction_band_meV": [-37, 0, -33], "mean_distance_from_Br_to_its_3_nearest_Cd_Å": [2.839, 2.845, 2.847], "mean_distance_from_an_empty_site_of_Cd_to_its_neighbours_Å": [2.542, 2.534, 2.554]}, "charge_-1": {"direction": ["[1 1 0]", null, "[1 -1 0]"], "change_in_formation_energy_meV": [-68, 0, -10], "mean_distance_from_Br_to_its_3_nearest_Cd_Å": [2.838, 2.845, 2.846], "mean_distance_from_an_empty_site_of_Cd_to_its_neighbours_Å": [2.701, 2.709, 2.727]}, "(+1/-1)_above_the_valence_band_eV": [0.296, 0.326, 0.319]}}, "run_times": ["r²SCAN relaxation and search for lower states of the perfect supercell, in the DFT code (256 atoms): 874 s on 32 vCPUs (Intel Xeon).", "r²SCAN relaxation, in the DFT code, 2 runs (255 atoms): 367 to 395 s each on 32 vCPUs (AMD EPYC 9755, Intel Xeon 6975P-C).", "HSE06 relaxation and search for lower states of the perfect supercell, in the DFT code (256 atoms): 171 s on one H100.", "HSE06 relaxation and search for lower states, in the DFT code, 2 runs (255 atoms): 176 to 188 s each on one H100.", "HSE06 relaxations and searches for lower states under strain of the perfect supercell, in the DFT code, 6 runs (256 atoms): 313 to 651 s each on one H100.", "HSE06 relaxations and searches for lower states under strain, in the DFT code, 2 runs (255 atoms): 1,327 to 1,332 s each on one H100.", "DD-r²SCAN relaxation and search for lower states of the perfect supercell, in the DFT code (256 atoms): 246 s on one H100.", "DD-r²SCAN relaxation and search for lower states, in the DFT code, 2 runs (255 atoms): 269 to 271 s each on one H100.", "r²SCAN relaxation and search for lower states, in the DFT code, 2 runs (255 atoms): 903 to 972 s each on 32 vCPUs (AMD EPYC 9755, Intel Xeon 6975P-C)."]}